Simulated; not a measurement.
{"formula": "KLiPa2S5", "space_group": "I4/mcm", "property": "effective masses", "method": {"name": "r²SCAN without spin–orbit coupling or phonons, as the bare bands' conductivity masses, averaged over each edge's carriers at 300 K", "program": "The DFT code and BoltzTraP2 26.3.1"}, "notes": ["A carrier's mass is the harmonic mean over directions.", "The distance to the next band is the least at one k-point, among the states within 0.1 eV of the edge.", "A density-of-states mass is that of one band with both spins which would hold as many carriers.", "The moments are held in their order, which a real crystal may have lost at 300 K. Another order, even of nearly the same energy, can halve or double a heavy mass.", "Values are capped at 50 mₑ. A heavier mass is only rough, and the interpolation's noise can make it far too light.", "In reality an actinide's 5f bands are much changed by spin–orbit coupling and by correlation, which are left out, so the figures for any edge that is made of them are only a rough guide.", "Coordinates of k are in the reciprocal axes of the conventional cell.", "The remaining notes are on the crystal's structure and ground state.", "Few compounds of Pa have been made, so a missing competing phase is likelier than usual.", "A partly filled 5f shell has several states in r²SCAN, and a calculation can end in one that is up to 0.1 eV per atom above the lowest, with another gap and another ranking of the magnetic orders.", "r²SCAN puts the filled 5f levels of protactinium too high and the empty ones too low, so the real gap may be much wider than r²SCAN's.", "With spin–orbit coupling a gap in r²SCAN is usually too narrow, so it needn't be nearer the real one than the gap without.", "r²SCAN can choose the wrong magnetic order, or give one to a crystal that really has none."], "caution": "Some of these results are doubtful; see the notes after them.", "values": {"electron_mass_mₑ": 7.7, "electron_masses_by_direction_mₑ": {"in the ab plane": 7.1, "along c": 9.2}, "electron_density_of_states_mass_mₑ": 9.4, "effective_density_of_conduction_states_at_300_K_per_cm3": 7.2e+20, "conduction_bottom_at": "near k = (0.39, 0.33, 0)", "distance_to_the_next_conduction_band_of_its_spin_eV": 0.0, "distance_to_the_conduction_bottom_of_the_other_spin_eV": 0.03, "hole_mass_mₑ": 4.4, "hole_masses_by_direction_mₑ": {"in the ab plane": 3.0, "along c": "over 50"}, "hole_density_of_states_mass_mₑ": 2.8, "effective_density_of_valence_states_at_300_K_per_cm3": 1.1e+20, "valence_top_at": "zone-boundary point k = (0, 0, 1)", "distance_to_the_next_valence_band_of_its_spin_eV": 0.12, "distance_to_the_valence_top_of_the_other_spin_eV": 1.6}, "structure": {"cell": {"a": 7.619, "c": 14.012}, "sites": [["K", "4a", 0, 0, 0.25], ["Li", "4b", 0, 0.5, 0.25], ["Pa", "8h", 0.16, 0.66, 0], ["S", "4c", 0, 0, 0], ["S", "16l", 0.1464, 0.6464, 0.3763]], "relaxed_in": "r²SCAN", "starting_structure": "a calculated one from the Alexandria database"}, "ground_state": {"method": "r²SCAN", "program": "dft", "energy_above_hull_meV_per_atom": 0, "magnetic_order": "ferromagnetic", "kind_of_order_is_decided_in_this_method": false}, "notes_on_the_results": {"notes": ["Spin–orbit coupling, which is left out, takes much of r²SCAN's gap, so the real masses may be far from these, and even several times lighter.", "Holes, whose edge lies at the zone-boundary point k = (0, 0, 1): 3.01 mₑ in the ab plane and 57 along c, with a harmonic mean of 4.41. Their density-of-states mass, that of one band with both spins which would hold as many carriers as all their valleys do, is 2.75 mₑ. At the edge's own wavevector, the next band of its spin lies 0.37 eV lower. Among the states within 0.1 eV of the edge, that vertical distance falls to about 0.12 eV. The other spin's edge lies about 1.60 eV lower.", "HSE06 puts the conduction bottom at zone-boundary point k = (0, 0, 1), so the electrons' masses may differ from these.", "The gap of these bands, 0.11 eV, is well under HSE06's, 0.83, so their edges may be other states than the real ones, or have other shapes.", "The remaining notes are on the crystal's structure and ground state.", "The ground state's moments on protactinium are the spins alone, without the orbital moments that spin–orbit coupling brings. The real moments on protactinium, and their order, may be quite different, or they may vanish.", "The magnetic order is undecided, since the lowest states are too close to rank with confidence."], "on_the_method": {"known_error": "We have no test on magnets or on bands as narrow as its electrons' and holes', whose masses depend strongly on the functional, and whose real carriers often hop as small polarons."}}, "run_times": {"this_property": ["r²SCAN single point with band energies, 6 runs (18 atoms, 128 k-points, spin-polarised): from 10 s (bands at 20 k-points) to 51 s (bands at 320 k-points) on 16 vCPUs, summing to 3.1 min.", "BoltzTraP2, band interpolation and Boltzmann transport (18 atoms, 14 bands, 175 irreducible k-points): 7 s on 4 vCPUs (AMD EPYC).", "Together these used 50 vCPU-minutes."]}}